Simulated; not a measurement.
{"formula": "Sr2CuAu3Sb4", "space_group": "P-4m2", "property": "orbital make-up of the electronic states", "method": {"name": "r²SCAN+rVV10, with Löwdin's projections of the states", "program": "our DFT code", "known_error": "In our tests on 61 crystals, our DFT code and VASP agreed within 0.05 eV on a centre and 1 point on a share nine times in ten, but another choice of orbitals often changes a share by 10 to 60% of itself, and typically moves a centre by 0.1 eV, or by 0.3 for an early metal's d and 0.7 for a metal's p."}, "notes": ["Our DFT code projects the states on free atoms' orbitals, made orthogonal by Löwdin's method, and our own script averages over energy, so counts and shares are approximate.", "A shell's centre is the mean energy of the middle 80% of its filled states, over all its element's atoms, and its marks are the means around their 10% and 90% points. Its count includes its share of the bonds, so a formally empty shell has one too.", "Energies are from the Fermi level, and states are counted down to −12 eV, or −17 for Sb 5s and Sb 5p. A shell may have gaps between its marks, so its centre is a mean and needn't be a level. Weight in a distant band can pull a mark far out, and the centre too.", "Densities of states are of both spins, and are converged to about 5%, except beside narrow peaks and in dips. Those at the Fermi level are averaged over about 0.1 eV, so beside a steep edge they take in its tail.", "The rest of the states lies in shells that aren't named, such as most elements' outer s, or in no orbital, as between the atoms. Most metals' empty p shells aren't projected on, so their neighbours' counts and shares take in part of that weight.", "The empty d shell of Sr is projected on for the shares, and not for the counts.", "The d shell of Sr is wide enough to take in part of the neighbours' states, so its weight at the Fermi level can be too high.", "These states are calculated without spin–orbit coupling, which would split Au 5d and Sb 5p."], "structure": {"cell": {"a": 4.637, "c": 11.489}, "sites": [["Sr", "2g", 0, 0.5, 0.2354], ["Cu", "1a", 0, 0, 0], ["Au", "1b", 0.5, 0.5, 0], ["Au", "2g", 0, 0.5, 0.6448], ["Sb", "1c", 0.5, 0.5, 0.5], ["Sb", "1d", 0, 0, 0.5], ["Sb", "2g", 0, 0.5, 0.8747]], "relaxed_in": "r²SCAN+rVV10", "starting_structure": "a calculated one from the Alexandria database"}, "values": {"filled_shells": {"Cu 3d": {"electrons_per_atom": 9.8, "centre_eV": -2.94, "lower_mark_eV": -3.6, "upper_mark_eV": -2.0}, "Au 5d": {"electrons_per_atom": 9.7, "centre_eV": -5.25, "lower_mark_eV": -6.2, "upper_mark_eV": -3.5}, "Sb 5s": {"electrons_per_atom": 1.8, "centre_eV": -9.73, "lower_mark_eV": -11.6, "upper_mark_eV": -3.2}, "Sb 5p": {"electrons_per_atom": 3.9, "centre_eV": -3.54, "lower_mark_eV": -6.6, "upper_mark_eV": -0.8}}, "states_at_the_fermi_level_per_eV_per_atom": 0.29, "mean_states_per_eV_per_atom_in_ranges_from_the_fermi_level": {"−1.5 to 0 eV": 0.37, "−0.3 to 0 eV": 0.29, "0 to 0.3 eV": 0.25, "0 to 1.5 eV": 0.26}, "shares_at_the_fermi_level_percent": {"Sb 5p": 57, "Sr 4d": 12, "Au 5d": 11, "Sb 5s": 5, "Cu 3d": 4, "the rest": 10}, "states_at_the_fermi_level_per_eV_per_atom_of_its_element": {"Sr 4d": 0.18, "Cu 3d": 0.12, "Au 5d": 0.11, "Sb 5s": 0.039, "Sb 5p": 0.41}}, "ground_state": {"method": "r²SCAN+rVV10", "program": "our DFT code", "energy_above_hull_meV_per_atom": 78, "magnetic_order": "none"}, "notes_on_the_results": {"notes": ["Within 1.5 eV of the Fermi level the density of states, per eV and atom and averaged over about 0.1 eV, is highest (0.62) at the upper end of that range. Within 1.5 eV of the Fermi level it is lowest (0.14) at +0.85 eV."]}, "run_times": {"this_property": ["Our DFT code, r²SCAN+rVV10 single point with density of states, 2 runs (10 atoms, 192 k-points, 1,176-point k-mesh for the density of states): 42 to 64 s each on 16 vCPUs.", "Of these, the runs added for the analysis of the shells (methods run: r²SCAN+rVV10) used 17 vCPU-minutes.", "Of these, the runs added for the analysis of the Fermi level (methods run: r²SCAN+rVV10) used 11 vCPU-minutes.", "A calculation may also rest on runs that weren't added for it."]}}